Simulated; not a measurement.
{"material": "amorphous Lu₀.₇Si₀.₃O₁.₆₅ on GaN", "family": "amorphous insulators on GaN and silicon carbide", "design": {"channel": "GaN", "host": "Lu", "guest": "Si", "share": 0.3, "nitrogen": 0}, "what": "one periodic stack of amorphous Lu₀.₇Si₀.₃O₁.₆₅ and GaN(0001), with two interfaces", "formula": "Ga120Lu28H18N120O75Si12", "method": "Quenched from the melt with the learned potential PET-MAD, and partly relaxed in r²SCAN with the channel's inner planes held. The barriers use this stack's line-up, HSE06 edges for the channel, and dielectric-dependent PBE0 edges for the vibrating glass. The channel is two mirrored halves, whose backs are capped with hydrogen and face each other across a gap.", "check_against_measurements": {"summary": "Barriers for holes were compared with 18 photoemission values from three groups, mostly of simple oxides on GaN. A change of insulator within one group's values was 0.63 eV off, against 1.03 eV for predicting no change, but among the metal oxides alone it was hardly better than predicting no change. Barriers for electrons failed the same check (1.6 eV off, no better than no change), and oxynitrides, the interface's own dipole and the other properties are unchecked.", "properties": {"barrier for holes": {"bar": "missed, with an error in a change of 0.63 eV, where 0.5 was allowed and predicting no change gives 1.03", "least_change_taken_as_resolved": "0.65 eV"}}, "failed": {"barrier for electrons": "an error in a change of 1.63 eV, against a bar of 0.50 and 1.60 for predicting no change"}}, "known_limit": "Against 12 measured cases on GaN and SiC, ten of this method's conduction edges were within about 0.8 eV, as often high as low. MgO's was about 3 eV too low, and that of an oxide of Al and Ti 1.5 eV too high. So a change in the barrier for electrons between insulators was no better than predicting none.", "caveats": ["By our own rule, a cell is partly crystallised if its cations' strongest Bragg peak is over half a perfect crystal's. Glassy ones have 0.15 to 0.4 of it, and some lie between.", "The hybrid's gaps of these glasses can miss those of real films by about 2 eV either way. Silica's is 9.9 eV against a measured 8.9 (Afanas'ev and Stesmans, 2000), and MgO's barriers on GaN are 2.3 eV for holes and 0.1 for electrons, against a measured 1.2 and 2.8 (Supardan and colleagues, 2019)."], "quench_ps": 13.8, "partly_crystallised": false, "strongest_bragg_peak_of_the_cations": 0.241, "barriers_ev": {"electrons": 2.022, "holes": 1.415}, "r2scan_gap_at_one_k_point_ev": 2.26, "largest_force_left_ev_angstrom": 0.042, "structure_from_learned_potential": {"lattice_angstrom": [[9.567, 5.524, 0.0], [-9.567, 5.524, 0.0], [0.0, 0.0, 45.006]], "sites_fractional": [["Ga", 0.996, 0.5001, 0.6223], ["Ga", 0.1627, 0.8284, 0.6208], ["Ga", 0.996, 0.9964, 0.6246], ["Ga", 0.167, 0.329, 0.6231], ["Ga", 0.3275, 0.6581, 0.6231], ["Ga", 0.3312, 0.1648, 0.6225], ["Ga", 0.5003, 0.4989, 0.6259], ["Ga", 0.6599, 0.8294, 0.6221], ["Ga", 0.497, 0.9888, 0.6232], ["Ga", 0.6633, 0.3282, 0.6243], ["Ga", 0.8312, 0.6627, 0.6228], ["Ga", 0.83, 0.1639, 0.6157], ["N", 0.1635, 0.6621, 0.6081], ["N", 0.3316, 0.9963, 0.6094], ["N", 0.1613, 0.1605, 0.609], ["N", 0.3324, 0.494, 0.6091], ["N", 0.4935, 0.8233, 0.6076], ["N", 0.498, 0.3313, 0.6091], ["N", 0.6672, 0.6652, 0.6095], ["N", 0.8306, 0.9969, 0.6088], ["N", 0.6612, 0.1591, 0.6086], ["N", 0.8296, 0.4967, 0.609], ["N", 0.9962, 0.8314, 0.6089], ["N", 0.9982, 0.3333, 0.6096], ["Ga", 0.1672, 0.6663, 0.5651], ["Ga", 0.3335, 0.0, 0.5657], ["Ga", 0.1661, 0.1657, 0.5658], ["Ga", 0.3345, 0.4996, 0.566], ["Ga", 0.4989, 0.8319, 0.5651], ["Ga", 0.4997, 0.3338, 0.5661], ["Ga", 0.6662, 0.6655, 0.566], ["Ga", 0.8333, 0.9978, 0.5648], ["Ga", 0.6641, 0.166, 0.5649], ["Ga", 0.8324, 0.4996, 0.5656], ["Ga", 0.9992, 0.8332, 0.5655], ["Ga", 0.0018, 0.3351, 0.5649], ["N", 0.0, 0.5, 0.5515], ["N", 0.1667, 0.8333, 0.5515], ["N", 0.0, 0.0, 0.5515], ["N", 0.1667, 0.3333, 0.5515], ["N", 0.3333, 0.6667, 0.5515], ["N", 0.3333, 0.1667, 0.5515], ["N", 0.5, 0.5, 0.5515], ["N", 0.6667, 0.8333, 0.5515], ["N", 0.5, 0.0, 0.5515], ["N", 0.6667, 0.3333, 0.5515], ["N", 0.8333, 0.6667, 0.5515], ["N", 0.8333, 0.1667, 0.5515], ["Ga", 0.0, 0.5, 0.508], ["Ga", 0.1667, 0.8333, 0.508], ["Ga", 0.0, 0.0, 0.508], ["Ga", 0.1667, 0.3333, 0.508], ["Ga", 0.3333, 0.6667, 0.508], ["Ga", 0.3333, 0.1667, 0.508], ["Ga", 0.5, 0.5, 0.508], ["Ga", 0.6667, 0.8333, 0.508], ["Ga", 0.5, 0.0, 0.508], ["Ga", 0.6667, 0.3333, 0.508], ["Ga", 0.8333, 0.6667, 0.508], ["Ga", 0.8333, 0.1667, 0.508], ["N", 0.1667, 0.6667, 0.4938], ["N", 0.3333, 1.0, 0.4938], ["N", 0.1667, 0.1667, 0.4938], ["N", 0.3333, 0.5, 0.4938], ["N", 0.5, 0.8333, 0.4938], ["N", 0.5, 0.3333, 0.4938], ["N", 0.6667, 0.6667, 0.4938], ["N", 0.8333, 1.0, 0.4938], ["N", 0.6667, 0.1667, 0.4938], ["N", 0.8333, 0.5, 0.4938], ["N", 0.0, 0.8333, 0.4938], ["N", 1.0, 0.3333, 0.4938], ["Ga", 0.1667, 0.6667, 0.4503], ["Ga", 0.3333, 1.0, 0.4503], ["Ga", 0.1667, 0.1667, 0.4503], ["Ga", 0.3333, 0.5, 0.4503], ["Ga", 0.5, 0.8333, 0.4503], ["Ga", 0.5, 0.3333, 0.4503], ["Ga", 0.6667, 0.6667, 0.4503], ["Ga", 0.8333, 1.0, 0.4503], ["Ga", 0.6667, 0.1667, 0.4503], ["Ga", 0.8333, 0.5, 0.4503], ["Ga", 0.0, 0.8333, 0.4503], ["Ga", 1.0, 0.3333, 0.4503], ["N", 0.0, 0.5, 0.4361], ["N", 0.1667, 0.8333, 0.4361], ["N", 0.0, 0.0, 0.4361], ["N", 0.1667, 0.3333, 0.4361], ["N", 0.3333, 0.6667, 0.4361], ["N", 0.3333, 0.1667, 0.4361], ["N", 0.5, 0.5, 0.4361], ["N", 0.6667, 0.8333, 0.4361], ["N", 0.5, 0.0, 0.4361], ["N", 0.6667, 0.3333, 0.4361], ["N", 0.8333, 0.6667, 0.4361], ["N", 0.8333, 0.1667, 0.4361], ["Ga", 0.0, 0.5, 0.3926], ["Ga", 0.1667, 0.8333, 0.3926], ["Ga", 0.0, 0.0, 0.3926], ["Ga", 0.1667, 0.3333, 0.3926], ["Ga", 0.3333, 0.6667, 0.3926], ["Ga", 0.3333, 0.1667, 0.3926], ["Ga", 0.5, 0.5, 0.3926], ["Ga", 0.6667, 0.8333, 0.3926], ["Ga", 0.5, 0.0, 0.3926], ["Ga", 0.6667, 0.3333, 0.3926], ["Ga", 0.8333, 0.6667, 0.3926], ["Ga", 0.8333, 0.1667, 0.3926], ["N", 0.1667, 0.6667, 0.3784], ["N", 0.3333, 1.0, 0.3784], ["N", 0.1667, 0.1667, 0.3784], ["N", 0.3333, 0.5, 0.3784], ["N", 0.5, 0.8333, 0.3784], ["N", 0.5, 0.3333, 0.3784], ["N", 0.6667, 0.6667, 0.3784], ["N", 0.8333, 1.0, 0.3784], ["N", 0.6667, 0.1667, 0.3784], ["N", 0.8333, 0.5, 0.3784], ["N", 0.0, 0.8333, 0.3784], ["N", 1.0, 0.3333, 0.3784], ["H", 0.3333, 1.0, 0.3557], ["H", 0.1667, 0.1667, 0.3557], ["H", 0.3333, 0.5, 0.3557], ["H", 0.5, 0.8333, 0.3557], ["H", 0.6667, 0.6667, 0.3557], ["H", 0.6667, 0.1667, 0.3557], ["H", 0.8333, 0.5, 0.3557], ["H", 0.0, 0.8333, 0.3557], ["H", 1.0, 0.3333, 0.3557], ["Ga", 0.0011, 0.5012, 0.0022], ["Ga", 0.1639, 0.8305, 0.0013], ["Ga", 0.0057, 0.9992, 0.9996], ["Ga", 0.1683, 0.3399, 0.0032], ["Ga", 0.3419, 0.6782, 1.0], ["Ga", 0.341, 0.1734, 0.0019], ["Ga", 0.4964, 0.5024, 0.9977], ["Ga", 0.6718, 0.8382, 0.998], ["Ga", 0.4994, 0.0006, 0.9986], ["Ga", 0.6674, 0.3329, 0.0024], ["Ga", 0.8296, 0.664, 0.0003], ["Ga", 0.8329, 0.1664, 0.9976], ["N", 0.1686, 0.6675, 0.0146], ["N", 0.3318, 0.9988, 0.0137], ["N", 0.1699, 0.1692, 0.0138], ["N", 0.3352, 0.5077, 0.0148], ["N", 0.5076, 0.8416, 0.0147], ["N", 0.5052, 0.3425, 0.0152], ["N", 0.6643, 0.6673, 0.0129], ["N", 0.8419, 0.0048, 0.013], ["N", 0.6664, 0.1639, 0.0138], ["N", 0.8348, 0.5014, 0.0159], ["N", 0.9974, 0.8317, 0.0142], ["N", 0.9967, 0.3325, 0.0145], ["Ga", 0.1675, 0.6666, 0.058], ["Ga", 0.334, 0.9996, 0.0576], ["Ga", 0.1667, 0.1663, 0.0578], ["Ga", 0.3349, 0.5021, 0.0578], ["Ga", 0.5016, 0.8349, 0.0575], ["Ga", 0.5013, 0.3359, 0.0581], ["Ga", 0.6657, 0.6667, 0.0567], ["Ga", 0.8341, 0.0005, 0.0568], ["Ga", 0.6668, 0.1654, 0.0574], ["Ga", 0.8336, 0.5005, 0.0584], ["Ga", 0.9991, 0.833, 0.0578], ["Ga", 0.9984, 0.3325, 0.0579], ["N", 0.0, 0.5, 0.0719], ["N", 0.1667, 0.8333, 0.0719], ["N", 0.0, 0.0, 0.0719], ["N", 0.1667, 0.3333, 0.0719], ["N", 0.3333, 0.6667, 0.0719], ["N", 0.3333, 0.1667, 0.0719], ["N", 0.5, 0.5, 0.0719], ["N", 0.6667, 0.8333, 0.0719], ["N", 0.5, 0.0, 0.0719], ["N", 0.6667, 0.3333, 0.0719], ["N", 0.8333, 0.6667, 0.0719], ["N", 0.8333, 0.1667, 0.0719], ["Ga", 0.0, 0.5, 0.1154], ["Ga", 0.1667, 0.8333, 0.1154], ["Ga", 0.0, 0.0, 0.1154], ["Ga", 0.1667, 0.3333, 0.1154], ["Ga", 0.3333, 0.6667, 0.1154], ["Ga", 0.3333, 0.1667, 0.1154], ["Ga", 0.5, 0.5, 0.1154], ["Ga", 0.6667, 0.8333, 0.1154], ["Ga", 0.5, 0.0, 0.1154], ["Ga", 0.6667, 0.3333, 0.1154], ["Ga", 0.8333, 0.6667, 0.1154], ["Ga", 0.8333, 0.1667, 0.1154], ["N", 0.1667, 0.6667, 0.1296], ["N", 0.3333, 1.0, 0.1296], ["N", 0.1667, 0.1667, 0.1296], ["N", 0.3333, 0.5, 0.1296], ["N", 0.5, 0.8333, 0.1296], ["N", 0.5, 0.3333, 0.1296], ["N", 0.6667, 0.6667, 0.1296], ["N", 0.8333, 1.0, 0.1296], ["N", 0.6667, 0.1667, 0.1296], ["N", 0.8333, 0.5, 0.1296], ["N", 0.0, 0.8333, 0.1296], ["N", 1.0, 0.3333, 0.1296], ["Ga", 0.1667, 0.6667, 0.1731], ["Ga", 0.3333, 1.0, 0.1731], ["Ga", 0.1667, 0.1667, 0.1731], ["Ga", 0.3333, 0.5, 0.1731], ["Ga", 0.5, 0.8333, 0.1731], ["Ga", 0.5, 0.3333, 0.1731], ["Ga", 0.6667, 0.6667, 0.1731], ["Ga", 0.8333, 1.0, 0.1731], ["Ga", 0.6667, 0.1667, 0.1731], ["Ga", 0.8333, 0.5, 0.1731], ["Ga", 0.0, 0.8333, 0.1731], ["Ga", 1.0, 0.3333, 0.1731], ["N", 0.0, 0.5, 0.1873], ["N", 0.1667, 0.8333, 0.1873], ["N", 0.0, 0.0, 0.1873], ["N", 0.1667, 0.3333, 0.1873], ["N", 0.3333, 0.6667, 0.1873], ["N", 0.3333, 0.1667, 0.1873], ["N", 0.5, 0.5, 0.1873], ["N", 0.6667, 0.8333, 0.1873], ["N", 0.5, 0.0, 0.1873], ["N", 0.6667, 0.3333, 0.1873], ["N", 0.8333, 0.6667, 0.1873], ["N", 0.8333, 0.1667, 0.1873], ["Ga", 0.0, 0.5, 0.2308], ["Ga", 0.1667, 0.8333, 0.2308], ["Ga", 0.0, 0.0, 0.2308], ["Ga", 0.1667, 0.3333, 0.2308], ["Ga", 0.3333, 0.6667, 0.2308], ["Ga", 0.3333, 0.1667, 0.2308], ["Ga", 0.5, 0.5, 0.2308], ["Ga", 0.6667, 0.8333, 0.2308], ["Ga", 0.5, 0.0, 0.2308], ["Ga", 0.6667, 0.3333, 0.2308], ["Ga", 0.8333, 0.6667, 0.2308], ["Ga", 0.8333, 0.1667, 0.2308], ["N", 0.1667, 0.6667, 0.2451], ["N", 0.3333, 1.0, 0.2451], ["N", 0.1667, 0.1667, 0.2451], ["N", 0.3333, 0.5, 0.2451], ["N", 0.5, 0.8333, 0.2451], ["N", 0.5, 0.3333, 0.2451], ["N", 0.6667, 0.6667, 0.2451], ["N", 0.8333, 1.0, 0.2451], ["N", 0.6667, 0.1667, 0.2451], ["N", 0.8333, 0.5, 0.2451], ["N", 0.0, 0.8333, 0.2451], ["N", 1.0, 0.3333, 0.2451], ["H", 0.3333, 1.0, 0.2677], ["H", 0.1667, 0.1667, 0.2677], ["H", 0.3333, 0.5, 0.2677], ["H", 0.5, 0.8333, 0.2677], ["H", 0.6667, 0.6667, 0.2677], ["H", 0.6667, 0.1667, 0.2677], ["H", 0.8333, 0.5, 0.2677], ["H", 0.0, 0.8333, 0.2677], ["H", 1.0, 0.3333, 0.2677], ["Si", 0.3037, 0.43, 0.9398], ["Si", 0.596, 0.6515, 0.8695], ["O", 0.8654, 0.6751, 0.6663], ["O", 0.9765, 0.107, 0.7786], ["Lu", 0.333, 0.2986, 0.8738], ["O", 0.9703, 0.9861, 0.6653], ["O", 0.9896, 0.0735, 0.8913], ["O", 0.6127, 0.2496, 0.8392], ["Lu", 0.5409, 0.8661, 0.9303], ["Lu", 0.131, 0.152, 0.6938], ["Lu", 0.3207, 0.643, 0.8792], ["O", 0.1377, 0.2695, 0.8553], ["Si", 0.6543, 0.6986, 0.7505], ["Lu", 0.3993, 0.5664, 0.8092], ["Lu", 0.3088, 0.4094, 0.7452], ["O", 0.2424, 0.8427, 0.8155], ["O", 0.7239, 0.4828, 0.8094], ["O", 0.1374, 0.0141, 0.8154], ["Si", 0.0047, 0.6679, 0.6774], ["O", 0.9668, 0.7728, 0.7875], ["O", 0.5159, 0.5775, 0.7672], ["O", 0.0023, 0.7494, 0.8429], ["O", 0.4041, 0.782, 0.785], ["O", 0.2946, 0.0935, 0.8648], ["Lu", 0.4617, 0.7678, 0.6911], ["O", 0.6485, 0.0427, 0.8946], ["O", 0.8669, 0.1613, 0.8482], ["O", 0.5237, 0.191, 0.9116], ["O", 0.3006, 0.6233, 0.6632], ["O", 0.6803, 0.8616, 0.9588], ["O", 0.9905, 0.5178, 0.9602], ["O", 0.269, 0.014, 0.9251], ["Lu", 0.0079, 0.8299, 0.7395], ["O", 0.6607, 0.3072, 0.6633], ["O", 0.8232, 0.4586, 0.9152], ["O", 0.3227, 0.1573, 0.6636], ["O", 0.4708, 0.9371, 0.662], ["O", 0.2571, 0.2972, 0.9174], ["O", 0.1657, 0.3526, 0.9623], ["Lu", 0.7014, 0.957, 0.8546], ["O", 0.8422, 0.3538, 0.7357], ["Si", 0.8487, 0.9952, 0.758], ["Lu", 0.2439, 0.7096, 0.7513], ["Lu", 0.159, 0.2187, 0.808], ["O", 0.8651, 0.9087, 0.8433], ["O", 0.28, 0.5438, 0.9212], ["O", 0.5003, 0.0319, 0.956], ["Si", 0.9854, 0.2029, 0.8727], ["O", 0.1149, 0.6219, 0.8858], ["O", 0.0237, 0.6746, 0.7133], ["Si", 0.1089, 0.9142, 0.9372], ["Si", 0.763, 0.3645, 0.8255], ["O", 0.7704, 0.079, 0.7497], ["O", 0.9097, 0.9548, 0.728], ["Lu", 0.5099, 0.327, 0.6859], ["O", 0.3358, 0.2783, 0.7165], ["O", 0.5934, 0.3261, 0.7603], ["O", 0.7714, 0.6529, 0.7413], ["O", 0.1407, 0.8036, 0.6625], ["Lu", 0.084, 0.6069, 0.8261], ["Si", 0.8343, 0.495, 0.9503], ["Lu", 0.8171, 0.493, 0.7636], ["Lu", 0.4978, 0.2879, 0.803], ["O", 0.4441, 0.5218, 0.8766], ["O", 0.3975, 0.2065, 0.9634], ["O", 0.3559, 0.7387, 0.9615], ["O", 0.491, 0.14, 0.7135], ["O", 0.6521, 0.8306, 0.6626], ["O", 0.9997, 0.5258, 0.6647], ["O", 0.7445, 0.837, 0.7733], ["Lu", 0.9186, 0.6169, 0.8831], ["O", 0.5918, 0.699, 0.8341], ["O", 0.6174, 0.7512, 0.7202], ["O", 0.848, 0.1716, 0.9564], ["O", 0.3097, 0.2384, 0.7759], ["O", 0.261, 0.5956, 0.835], ["O", 0.7144, 0.3425, 0.9624], ["Lu", 0.4504, 0.0359, 0.8756], ["O", 0.0936, 0.2985, 0.7241], ["O", 0.3653, 0.8354, 0.8999], ["O", 0.5024, 0.9401, 0.8353], ["O", 0.046, 0.9998, 0.9561], ["Lu", 0.022, 0.1718, 0.9349], ["O", 0.4481, 0.4953, 0.9578], ["Lu", 0.1346, 0.4625, 0.6898], ["O", 0.288, 0.5782, 0.7241], ["Lu", 0.6447, 0.1737, 0.7454], ["O", 0.3839, 0.3709, 0.8258], ["O", 0.8133, 0.3153, 0.7958], ["O", 0.1404, 0.3104, 0.6634], ["Lu", 0.0627, 0.9554, 0.8645], ["O", 0.8904, 0.4571, 0.8478], ["Lu", 0.1802, 0.6686, 0.9335], ["Si", 0.1277, 0.881, 0.7996], ["O", 0.3578, 0.851, 0.7178], ["O", 0.1713, 0.9941, 0.7142], ["Lu", 0.7524, 0.2307, 0.921], ["O", 0.1928, 0.4071, 0.7844], ["O", 0.7282, 0.6275, 0.8692], ["O", 0.0476, 0.5697, 0.7774], ["O", 0.8184, 0.6256, 0.9599], ["Lu", 0.8039, 0.722, 0.8224], ["Lu", 0.7943, 0.8139, 0.6878], ["Lu", 0.3372, 0.1135, 0.7455], ["O", 0.1299, 0.8108, 0.9598], ["Lu", 0.9734, 0.3085, 0.7634], ["O", 0.9622, 0.281, 0.9012], ["Lu", 0.33, 0.9752, 0.6853], ["Si", 0.4148, 0.9118, 0.8044], ["O", 0.5228, 0.504, 0.6657], ["Si", 0.4243, 0.1151, 0.9402], ["O", 0.5939, 0.7777, 0.888], ["O", 0.4645, 0.0573, 0.7851], ["O", 0.0242, 0.8294, 0.9074], ["O", 0.1956, 0.9034, 0.7655]]}, "structure_after_r2scan": {"lattice_angstrom": [[9.567, 5.524, 0.0], [-9.567, 5.524, 0.0], [0.0, 0.0, 45.006]], "sites_fractional": [["Ga", 0.9961, 0.4998, 0.6227], ["Ga", 0.1627, 0.8281, 0.6212], ["Ga", 0.9959, 0.996, 0.6253], ["Ga", 0.1664, 0.3283, 0.6242], ["Ga", 0.3272, 0.6574, 0.6237], ["Ga", 0.3309, 0.1645, 0.623], ["Ga", 0.5003, 0.4984, 0.6262], ["Ga", 0.6594, 0.8287, 0.6227], ["Ga", 0.4962, 0.988, 0.6237], ["Ga", 0.663, 0.3278, 0.6247], ["Ga", 0.8313, 0.6626, 0.6232], ["Ga", 0.8299, 0.1635, 0.6165], ["N", 0.1635, 0.6619, 0.6083], ["N", 0.3312, 0.9958, 0.6095], ["N", 0.161, 0.1605, 0.6094], ["N", 0.3317, 0.4932, 0.6095], ["N", 0.4932, 0.8227, 0.6079], ["N", 0.4978, 0.3308, 0.6092], ["N", 0.6674, 0.665, 0.6097], ["N", 0.8304, 0.9965, 0.6091], ["N", 0.661, 0.1587, 0.6089], ["N", 0.8298, 0.4966, 0.6092], ["N", 0.9963, 0.8311, 0.6091], ["N", 0.9982, 0.3331, 0.6098], ["Ga", 0.1672, 0.6664, 0.5654], ["Ga", 0.3334, 0.0001, 0.566], ["Ga", 0.1661, 0.1658, 0.5662], ["Ga", 0.3342, 0.4993, 0.5664], ["Ga", 0.4988, 0.8317, 0.5655], ["Ga", 0.4996, 0.3338, 0.5664], ["Ga", 0.6662, 0.6655, 0.5663], ["Ga", 0.8332, 0.9978, 0.5652], ["Ga", 0.664, 0.1659, 0.5653], ["Ga", 0.8325, 0.4997, 0.5659], ["Ga", 0.9992, 0.8332, 0.5658], ["Ga", 0.0018, 0.3351, 0.5653], ["N", 0.0, 0.5, 0.5515], ["N", 0.1667, 0.8333, 0.5515], ["N", 0.0, 0.0, 0.5515], ["N", 0.1667, 0.3333, 0.5515], ["N", 0.3333, 0.6667, 0.5515], ["N", 0.3333, 0.1667, 0.5515], ["N", 0.5, 0.5, 0.5515], ["N", 0.6667, 0.8333, 0.5515], ["N", 0.5, 0.0, 0.5515], ["N", 0.6667, 0.3333, 0.5515], ["N", 0.8333, 0.6667, 0.5515], ["N", 0.8333, 0.1667, 0.5515], ["Ga", 0.0, 0.5, 0.508], ["Ga", 0.1667, 0.8333, 0.508], ["Ga", 0.0, 0.0, 0.508], ["Ga", 0.1667, 0.3333, 0.508], ["Ga", 0.3333, 0.6667, 0.508], ["Ga", 0.3333, 0.1667, 0.508], ["Ga", 0.5, 0.5, 0.508], ["Ga", 0.6667, 0.8333, 0.508], ["Ga", 0.5, 0.0, 0.508], ["Ga", 0.6667, 0.3333, 0.508], ["Ga", 0.8333, 0.6667, 0.508], ["Ga", 0.8333, 0.1667, 0.508], ["N", 0.1667, 0.6667, 0.4938], ["N", 0.3333, 1.0, 0.4938], ["N", 0.1667, 0.1667, 0.4938], ["N", 0.3333, 0.5, 0.4938], ["N", 0.5, 0.8333, 0.4938], ["N", 0.5, 0.3333, 0.4938], ["N", 0.6667, 0.6667, 0.4938], ["N", 0.8333, 1.0, 0.4938], ["N", 0.6667, 0.1667, 0.4938], ["N", 0.8333, 0.5, 0.4938], ["N", 0.0, 0.8333, 0.4938], ["N", 1.0, 0.3333, 0.4938], ["Ga", 0.1667, 0.6667, 0.4503], ["Ga", 0.3333, 1.0, 0.4503], ["Ga", 0.1667, 0.1667, 0.4503], ["Ga", 0.3333, 0.5, 0.4503], ["Ga", 0.5, 0.8333, 0.4503], ["Ga", 0.5, 0.3333, 0.4503], ["Ga", 0.6667, 0.6667, 0.4503], ["Ga", 0.8333, 1.0, 0.4503], ["Ga", 0.6667, 0.1667, 0.4503], ["Ga", 0.8333, 0.5, 0.4503], ["Ga", 0.0, 0.8333, 0.4503], ["Ga", 1.0, 0.3333, 0.4503], ["N", 0.0, 0.5, 0.4361], ["N", 0.1667, 0.8333, 0.4361], ["N", 0.0, 0.0, 0.4361], ["N", 0.1667, 0.3333, 0.4361], ["N", 0.3333, 0.6667, 0.4361], ["N", 0.3333, 0.1667, 0.4361], ["N", 0.5, 0.5, 0.4361], ["N", 0.6667, 0.8333, 0.4361], ["N", 0.5, 0.0, 0.4361], ["N", 0.6667, 0.3333, 0.4361], ["N", 0.8333, 0.6667, 0.4361], ["N", 0.8333, 0.1667, 0.4361], ["Ga", 0.0, 0.5, 0.3926], ["Ga", 0.1667, 0.8333, 0.3926], ["Ga", 0.0, 0.0, 0.3926], ["Ga", 0.1667, 0.3333, 0.3926], ["Ga", 0.3333, 0.6667, 0.3926], ["Ga", 0.3333, 0.1667, 0.3926], ["Ga", 0.5, 0.5, 0.3926], ["Ga", 0.6667, 0.8333, 0.3926], ["Ga", 0.5, 0.0, 0.3926], ["Ga", 0.6667, 0.3333, 0.3926], ["Ga", 0.8333, 0.6667, 0.3926], ["Ga", 0.8333, 0.1667, 0.3926], ["N", 0.1667, 0.6667, 0.3784], ["N", 0.3333, 1.0, 0.3784], ["N", 0.1667, 0.1667, 0.3784], ["N", 0.3333, 0.5, 0.3784], ["N", 0.5, 0.8333, 0.3784], ["N", 0.5, 0.3333, 0.3784], ["N", 0.6667, 0.6667, 0.3784], ["N", 0.8333, 1.0, 0.3784], ["N", 0.6667, 0.1667, 0.3784], ["N", 0.8333, 0.5, 0.3784], ["N", 0.0, 0.8333, 0.3784], ["N", 1.0, 0.3333, 0.3784], ["H", 0.3333, 1.0, 0.3557], ["H", 0.1667, 0.1667, 0.3557], ["H", 0.3333, 0.5, 0.3557], ["H", 0.5, 0.8333, 0.3557], ["H", 0.6667, 0.6667, 0.3557], ["H", 0.6667, 0.1667, 0.3557], ["H", 0.8333, 0.5, 0.3557], ["H", 0.0, 0.8333, 0.3557], ["H", 1.0, 0.3333, 0.3557], ["Ga", 0.0039, 0.5042, 0.0021], ["Ga", 0.1656, 0.8325, 0.0012], ["Ga", 0.0079, 0.0011, 0.9997], ["Ga", 0.1702, 0.3422, 0.0031], ["Ga", 0.3441, 0.6809, 0.9997], ["Ga", 0.3436, 0.1764, 0.0018], ["Ga", 0.4971, 0.5039, 0.9976], ["Ga", 0.6738, 0.8398, 0.9984], ["Ga", 0.5011, 0.0034, 0.9988], ["Ga", 0.6699, 0.3361, 0.0018], ["Ga", 0.831, 0.6666, 0.0006], ["Ga", 0.8347, 0.1689, 0.9977], ["N", 0.1713, 0.6705, 0.0147], ["N", 0.3334, 0.0013, 0.0137], ["N", 0.1721, 0.1715, 0.0137], ["N", 0.3368, 0.51, 0.0148], ["N", 0.5096, 0.8443, 0.0147], ["N", 0.5079, 0.3453, 0.0152], ["N", 0.6651, 0.6683, 0.0131], ["N", 0.8442, 0.0073, 0.0132], ["N", 0.6683, 0.1672, 0.0138], ["N", 0.8371, 0.5038, 0.0159], ["N", 0.9994, 0.8338, 0.0143], ["N", 0.9987, 0.335, 0.0145], ["Ga", 0.1678, 0.667, 0.0579], ["Ga", 0.334, 0.9998, 0.0575], ["Ga", 0.1669, 0.1667, 0.0577], ["Ga", 0.3351, 0.5025, 0.0577], ["Ga", 0.5017, 0.8352, 0.0574], ["Ga", 0.5019, 0.3364, 0.058], ["Ga", 0.6655, 0.6665, 0.0568], ["Ga", 0.8345, 0.001, 0.0568], ["Ga", 0.667, 0.166, 0.0572], ["Ga", 0.8337, 0.5006, 0.0583], ["Ga", 0.9994, 0.8332, 0.0578], ["Ga", 0.9985, 0.3328, 0.0578], ["N", 0.0, 0.5, 0.0719], ["N", 0.1667, 0.8333, 0.0719], ["N", 0.0, 0.0, 0.0719], ["N", 0.1667, 0.3333, 0.0719], ["N", 0.3333, 0.6667, 0.0719], ["N", 0.3333, 0.1667, 0.0719], ["N", 0.5, 0.5, 0.0719], ["N", 0.6667, 0.8333, 0.0719], ["N", 0.5, 0.0, 0.0719], ["N", 0.6667, 0.3333, 0.0719], ["N", 0.8333, 0.6667, 0.0719], ["N", 0.8333, 0.1667, 0.0719], ["Ga", 0.0, 0.5, 0.1154], ["Ga", 0.1667, 0.8333, 0.1154], ["Ga", 0.0, 0.0, 0.1154], ["Ga", 0.1667, 0.3333, 0.1154], ["Ga", 0.3333, 0.6667, 0.1154], ["Ga", 0.3333, 0.1667, 0.1154], ["Ga", 0.5, 0.5, 0.1154], ["Ga", 0.6667, 0.8333, 0.1154], ["Ga", 0.5, 0.0, 0.1154], ["Ga", 0.6667, 0.3333, 0.1154], ["Ga", 0.8333, 0.6667, 0.1154], ["Ga", 0.8333, 0.1667, 0.1154], ["N", 0.1667, 0.6667, 0.1296], ["N", 0.3333, 1.0, 0.1296], ["N", 0.1667, 0.1667, 0.1296], ["N", 0.3333, 0.5, 0.1296], ["N", 0.5, 0.8333, 0.1296], ["N", 0.5, 0.3333, 0.1296], ["N", 0.6667, 0.6667, 0.1296], ["N", 0.8333, 1.0, 0.1296], ["N", 0.6667, 0.1667, 0.1296], ["N", 0.8333, 0.5, 0.1296], ["N", 0.0, 0.8333, 0.1296], ["N", 1.0, 0.3333, 0.1296], ["Ga", 0.1667, 0.6667, 0.1731], ["Ga", 0.3333, 1.0, 0.1731], ["Ga", 0.1667, 0.1667, 0.1731], ["Ga", 0.3333, 0.5, 0.1731], ["Ga", 0.5, 0.8333, 0.1731], ["Ga", 0.5, 0.3333, 0.1731], ["Ga", 0.6667, 0.6667, 0.1731], ["Ga", 0.8333, 1.0, 0.1731], ["Ga", 0.6667, 0.1667, 0.1731], ["Ga", 0.8333, 0.5, 0.1731], ["Ga", 0.0, 0.8333, 0.1731], ["Ga", 1.0, 0.3333, 0.1731], ["N", 0.0, 0.5, 0.1873], ["N", 0.1667, 0.8333, 0.1873], ["N", 0.0, 0.0, 0.1873], ["N", 0.1667, 0.3333, 0.1873], ["N", 0.3333, 0.6667, 0.1873], ["N", 0.3333, 0.1667, 0.1873], ["N", 0.5, 0.5, 0.1873], ["N", 0.6667, 0.8333, 0.1873], ["N", 0.5, 0.0, 0.1873], ["N", 0.6667, 0.3333, 0.1873], ["N", 0.8333, 0.6667, 0.1873], ["N", 0.8333, 0.1667, 0.1873], ["Ga", 0.0, 0.5, 0.2308], ["Ga", 0.1667, 0.8333, 0.2308], ["Ga", 0.0, 0.0, 0.2308], ["Ga", 0.1667, 0.3333, 0.2308], ["Ga", 0.3333, 0.6667, 0.2308], ["Ga", 0.3333, 0.1667, 0.2308], ["Ga", 0.5, 0.5, 0.2308], ["Ga", 0.6667, 0.8333, 0.2308], ["Ga", 0.5, 0.0, 0.2308], ["Ga", 0.6667, 0.3333, 0.2308], ["Ga", 0.8333, 0.6667, 0.2308], ["Ga", 0.8333, 0.1667, 0.2308], ["N", 0.1667, 0.6667, 0.2451], ["N", 0.3333, 1.0, 0.2451], ["N", 0.1667, 0.1667, 0.2451], ["N", 0.3333, 0.5, 0.2451], ["N", 0.5, 0.8333, 0.2451], ["N", 0.5, 0.3333, 0.2451], ["N", 0.6667, 0.6667, 0.2451], ["N", 0.8333, 1.0, 0.2451], ["N", 0.6667, 0.1667, 0.2451], ["N", 0.8333, 0.5, 0.2451], ["N", 0.0, 0.8333, 0.2451], ["N", 1.0, 0.3333, 0.2451], ["H", 0.3333, 1.0, 0.2677], ["H", 0.1667, 0.1667, 0.2677], ["H", 0.3333, 0.5, 0.2677], ["H", 0.5, 0.8333, 0.2677], ["H", 0.6667, 0.6667, 0.2677], ["H", 0.6667, 0.1667, 0.2677], ["H", 0.8333, 0.5, 0.2677], ["H", 0.0, 0.8333, 0.2677], ["H", 1.0, 0.3333, 0.2677], ["Si", 0.3037, 0.4303, 0.9395], ["Si", 0.6064, 0.6549, 0.8714], ["O", 0.8651, 0.6753, 0.6663], ["O", 0.9761, 0.1124, 0.7792], ["Lu", 0.3424, 0.3013, 0.8742], ["O", 0.9699, 0.9848, 0.6658], ["O", 0.9729, 0.0651, 0.8923], ["O", 0.6165, 0.2511, 0.8413], ["Lu", 0.5529, 0.8779, 0.9308], ["Lu", 0.1259, 0.1505, 0.6961], ["Lu", 0.34, 0.652, 0.8799], ["O", 0.1363, 0.2467, 0.8562], ["Si", 0.6577, 0.7026, 0.7503], ["Lu", 0.4054, 0.5657, 0.8091], ["Lu", 0.3116, 0.4098, 0.7456], ["O", 0.2472, 0.8375, 0.8173], ["O", 0.7252, 0.4843, 0.8116], ["O", 0.1325, 0.007, 0.8148], ["Si", 0.0043, 0.6684, 0.6778], ["O", 0.9562, 0.7553, 0.7868], ["O", 0.5219, 0.58, 0.7672], ["O", 0.0163, 0.7619, 0.8394], ["O", 0.4088, 0.7822, 0.786], ["O", 0.3001, 0.095, 0.865], ["Lu", 0.4592, 0.7682, 0.6922], ["O", 0.6578, 0.0506, 0.8956], ["O", 0.8704, 0.1682, 0.8485], ["O", 0.5315, 0.1981, 0.9119], ["O", 0.2996, 0.6233, 0.6637], ["O", 0.6858, 0.861, 0.9593], ["O", 0.998, 0.5266, 0.9604], ["O", 0.2766, 0.0204, 0.9259], ["Lu", 0.0079, 0.8299, 0.7404], ["O", 0.6603, 0.3095, 0.6637], ["O", 0.8373, 0.4736, 0.9151], ["O", 0.323, 0.1575, 0.6639], ["O", 0.4689, 0.9379, 0.6625], ["O", 0.2555, 0.2961, 0.9174], ["O", 0.1666, 0.3536, 0.9624], ["Lu", 0.7074, 0.9614, 0.8555], ["O", 0.8518, 0.3641, 0.7372], ["Si", 0.8502, 0.9998, 0.7583], ["Lu", 0.2461, 0.7117, 0.7529], ["Lu", 0.1614, 0.214, 0.8079], ["O", 0.8672, 0.9119, 0.8425], ["O", 0.2798, 0.5444, 0.9211], ["O", 0.5063, 0.0377, 0.9564], ["Si", 0.9858, 0.2013, 0.8733], ["O", 0.1288, 0.6335, 0.8833], ["O", 0.0228, 0.6763, 0.7135], ["Si", 0.1159, 0.9197, 0.9372], ["Si", 0.7663, 0.3672, 0.8272], ["O", 0.7644, 0.0758, 0.7502], ["O", 0.9141, 0.9618, 0.7284], ["Lu", 0.5068, 0.3258, 0.6869], ["O", 0.3332, 0.2747, 0.7174], ["O", 0.6035, 0.3342, 0.7617], ["O", 0.7717, 0.6565, 0.7395], ["O", 0.1403, 0.8041, 0.6627], ["Lu", 0.0971, 0.6017, 0.8286], ["Si", 0.8429, 0.5048, 0.9503], ["Lu", 0.8237, 0.5022, 0.7656], ["Lu", 0.5036, 0.2896, 0.8039], ["O", 0.461, 0.5228, 0.8811], ["O", 0.4064, 0.2133, 0.9639], ["O", 0.3611, 0.7438, 0.9614], ["O", 0.4904, 0.142, 0.7147], ["O", 0.6503, 0.8286, 0.6631], ["O", 0.9999, 0.5265, 0.6649], ["O", 0.7497, 0.839, 0.7737], ["Lu", 0.9306, 0.6279, 0.8823], ["O", 0.5916, 0.6948, 0.8359], ["O", 0.6187, 0.7585, 0.7208], ["O", 0.8492, 0.1748, 0.9565], ["O", 0.3161, 0.2395, 0.7766], ["O", 0.2701, 0.5853, 0.8372], ["O", 0.7223, 0.3512, 0.962], ["Lu", 0.4582, 0.0416, 0.8756], ["O", 0.096, 0.3028, 0.7254], ["O", 0.375, 0.8414, 0.9011], ["O", 0.5074, 0.9406, 0.836], ["O", 0.0514, 0.0031, 0.9563], ["Lu", 0.0222, 0.1717, 0.9351], ["O", 0.4473, 0.495, 0.9579], ["Lu", 0.1344, 0.4636, 0.691], ["O", 0.2931, 0.5822, 0.7246], ["Lu", 0.6529, 0.1838, 0.7451], ["O", 0.3893, 0.3735, 0.8271], ["O", 0.816, 0.3183, 0.7975], ["O", 0.1365, 0.3085, 0.6643], ["Lu", 0.0664, 0.9679, 0.864], ["O", 0.895, 0.4621, 0.8492], ["Lu", 0.1897, 0.678, 0.9323], ["Si", 0.114, 0.86, 0.8036], ["O", 0.3553, 0.8528, 0.7188], ["O", 0.1717, 0.9935, 0.7157], ["Lu", 0.7621, 0.2416, 0.9206], ["O", 0.1996, 0.4076, 0.7854], ["O", 0.7442, 0.6405, 0.87], ["O", 0.0548, 0.5621, 0.7794], ["O", 0.824, 0.6329, 0.9603], ["Lu", 0.8012, 0.7241, 0.8215], ["Lu", 0.7934, 0.8127, 0.6884], ["Lu", 0.335, 0.1029, 0.7479], ["O", 0.1345, 0.8147, 0.9598], ["Lu", 0.9809, 0.3209, 0.7659], ["O", 0.9721, 0.2883, 0.9012], ["Lu", 0.3286, 0.9763, 0.6863], ["Si", 0.4169, 0.9115, 0.8054], ["O", 0.5216, 0.5034, 0.6659], ["Si", 0.4322, 0.122, 0.9404], ["O", 0.6012, 0.7827, 0.8889], ["O", 0.4633, 0.057, 0.7864], ["O", 0.0345, 0.8377, 0.9069], ["O", 0.1885, 0.8898, 0.7683]]}, "definitions": "The barrier for holes is the channel's valence edge less the insulator's, and that for electrons is the insulator's conduction edge less the channel's. By our own rule, the glass's valence edge passes over one filled level for every 20 anions, which in oxides usually puts it 0.2 to 0.7 eV under the highest, and with nitrogen can put it further. Its conduction edge passes over up to as many empty levels that are spread over fewer than ten atoms.", "run_times": ["r²SCAN and HSE06 on the channel's crystal (4 atoms): 11 s on 16 vCPUs (Intel Xeon).", "melt, quench and vibrations of the glass with PET-MAD, 6 runs (106 atoms): 915 to 2,769 s each on 4 vCPUs (AMD EPYC, Intel Xeon).", "r²SCAN relaxation of the glass in the DFT code, 6 runs (106 atoms): 252 to 762 s each on 16 vCPUs (AMD EPYC, Intel Xeon).", "levels of the glass in the DFT code, once with HSE06 and twice with dielectric-dependent PBE0, 6 runs (106 atoms): 599 to 794 s each on 16 vCPUs (Intel Xeon).", "melt and quench of the insulator on the channel with PET-MAD, 10 runs (283 atoms): 1,210 to 1,611 s each on 16 vCPUs (AMD EPYC).", "r²SCAN relaxation of the stack in the DFT code, 10 runs (373 atoms): 487 to 1,482 s each on 16 vCPUs (AMD EPYC, Intel Xeon)."]}